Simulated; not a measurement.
{"stack_from_the_bottom_up": "RuAl(110) | about 7.5 N atoms per nm² | RuAl(110)", "subject": "The electrical resistance and the adhesion of a join that holds foreign atoms, such as an etch, a precursor or the air leaves, as at the floor of a via in a chip's wiring.", "series": ["Conductors on both sides of about 7.5 N atoms per nm² (what changes is the conductor)", "RuAl(110) | about 7.5 N atoms per nm² | another conductor (what changes is that conductor, and with it the match of the lattices)", "N between two crystals of RuAl(110) (what changes is its amount)", "About 7.5 foreign atoms per nm² between two crystals of RuAl(110) (what changes is their element)"], "method": {"structure": "Plane-wave PAW r²SCAN in our DFT code, at 0 K, with a smooth cutoff centred on 510 eV and no spin–orbit coupling. The slab has 105 atoms and 63 Å², with vacuum beyond it and a dipole correction. Its crystals share one plane lattice, at which each bulk was relaxed along the normal. Each lead's outer planes keep that bulk's spacing, and the upper ones move as one block. The rest was relaxed with 12 k-points in the plane and 0.2 eV of Gaussian smearing, without spin.", "search": "The learned potentials PET-MAD-XS and PET-MAD proposed forms, in 2,745 relaxations and short anneals. Those varied each crystal's translation and twin, the foreign atoms' places, those of a compound's unlike atoms, and the number of each lead's atoms at its face (by whole formula units), which come from or go to its bulk. The first, independent searches ended 0.12, 0.14, 0.20 and 0.26 J/m² over PET-MAD's lowest, and others went on from their forms, so a lower one may well exist. r²SCAN relaxed 13 forms, and the lowest that kept both leads' crystals whole is given, whose start PET-MAD had put 0.10 J/m² over its own. The faces, their orientation and the repeat were chosen, and the foreign atoms were kept at the join and from forming a gas's molecules, so their loss wasn't tried.", "resistance": "Landauer transmission at zero bias between two semi-infinite perfect crystals, from plane-wave PAW DFT in our DFT code, in r²SCAN, PBEsol and LAK (the meta-GGA of Lebeda, Aschebrock and Kümmel), all on one structure. The junction's potential comes from a slab of 205 atoms, with about 15 Å or more of each crystal, k-points that span 38 Å or more, a Gaussian smearing of 0.1 eV and no search for lower electronic states. Each crystal's potential comes from a bulk run of its own. The plane waves fade out smoothly around 510 eV in r²SCAN, 480 eV in PBEsol and 570 eV in LAK. The conductance per area, G, is averaged over the electrons' energies at 300 K, with the atoms at rest, and is summed over 86 inequivalent k-points in r²SCAN, on a fixed mesh of 14×12. With G₁ and G₂ the perfect crystals' ballistic conductances, the specific resistance is 1/G − (1/G₁ + 1/G₂)/2, a formula that takes the arriving electrons' directions to be randomised. 1 fΩ m² is 10⁻¹⁵ Ω m².", "adhesion": "The work of separation is the least that was found for a cut at the join, with the foreign atoms free to take any place on either face, so a fast crack may need more. The leads' atoms only relax after each such move, though that can rebuild a face. None comes from or goes to the bulk on parting, so the faces keep any vacancies of the join. The potentials relaxed 1,105 partings, and r²SCAN their best 6. Those came from two independent searches, whose works agreed within 0.01 J/m². They tried other places for the foreign atoms only in cuts that ran among them or within about a plane of the nearest, though then from any depth, and only relaxed the other cuts. Each half keeps the stack's plane lattice, and was shaken and relaxed by r²SCAN, with no other search for reconstructions. The energies are single points with 26 k-points and 0.15 eV of smearing, extrapolated to none, each with a search for lower electronic states, which tries other magnetic orders in r²SCAN only. PBEsol and RPBE use r²SCAN's structures, scaled evenly to their own mean volume of the two leads."}, "checks_and_errors": {"resistance": "This method missed its lab check. On sharp joins of 27 pairs of elemental metals, the main method differed from the resistances measured in cold, mostly sputtered multilayers by a factor of 1.8 on average, with 16 too high, and several off by over threefold. A magnet counted by a quarter of the sum of its two spins' resistances. Without the 4 pairs that mix most in those samples the mean factor was 1.6. Where two pairs' measurements differ by over 75%, it ordered them rightly 83% of the time. Through a layer of h-BN it was many orders of magnitude under the one measurement, whose transferred sheet may not have been in clean contact. We found no usable measurement for a conducting liner, a residue or a compound's join. As a second code, SIESTA with TBtrans repeated 88 of our smaller junctions in PBEsol, on the same structures and by the same formula. Of those, 53 had a liner or residue, and 81 were drawn at random. It gave no result on 2 more. It hadn't finished 2 more. Our DFT code's whole resistance differed from SIESTA's by a median 1.9%, and by at most 17%.", "adhesion": "Works of adhesion missed our lab check, on 12 similar pairs, nearly all with Cu. Clean cells at 0 K differed from the measurements, most of which were made hot, by 99% of their size on average (10 too high).", "our_tests_of_these_stacks": "In 12 stacks, longer leads with refined k-points moved the resistance by under 4%, but by 9% through graphene. In eight, denser k-points moved the work by under 1%. The structure is far less sure. Nearly tied forms have differed twofold in resistance. In ten such joins a repeat of 1.6 to 2 times the area, with nearly the same amount, changed the resistance by a median 11% and by up to 33%. It changed the work by a median 11% and by up to 43%, except that the weakest join's doubled. Those changes include any misses of the searches. In 12 drawn at random, a search of twice the effort from another seed ended over 0.01 J/m² lower twice and higher twice, by up to 0.09 J/m² (about 4% of a typical work). ", "limits": "A join with foreign atoms is in the lowest form that was found with the conductors' faces free to rearrange, and not as a process would leave it. Leads of one conductor are aligned or twinned, so their clean join has no ordinary grain boundary and little or no resistance, whereas two conductors' has its own. The repeat is too small for wide islands. Semilocal functionals can make an oxide or a halide conduct too well."}, "layers_in_r²SCAN": {"lower RuAl": {"crystal": "CsCl type", "surface_cells": 5, "principal_strains_in_the_plane_percent": [0.0, 0.0], "strain_along_the_normal_percent": 0.0}, "N": {"atoms": {"N": 5}, "atoms_per_nm2": 7.9, "range_of_their_heights_A": 4.54}, "upper RuAl": {"crystal": "CsCl type", "surface_cells": 5, "principal_strains_in_the_plane_percent": [0.0, 0.0], "strain_along_the_normal_percent": 0.0, "least_angle_between_its_closest_rows_and_those_of_the_crystal_below_deg": 0}, "the_conductor's_atoms_at_the_join_beyond_two_perfect_faces": 0}, "resistance": {"by_method": {"r²SCAN": {"specific_resistance_fOhm_m2": 1.66, "conductance_per_fOhm_m2": 0.418, "perfect_crystal's_ballistic_conductance_per_fOhm_m2": 1.36, "percent_of_channels_reflected": 69.2, "change_in_the_resistance_on_every_other_k_point_percent": -0.2}, "PBEsol": {"specific_resistance_fOhm_m2": 1.54, "conductance_per_fOhm_m2": 0.4409, "perfect_crystal's_ballistic_conductance_per_fOhm_m2": 1.36, "percent_of_channels_reflected": 67.7, "change_in_the_resistance_on_every_other_k_point_percent": 0.3}, "LAK": {"specific_resistance_fOhm_m2": 1.78, "conductance_per_fOhm_m2": 0.3979, "perfect_crystal's_ballistic_conductance_per_fOhm_m2": 1.35, "percent_of_channels_reflected": 70.6, "change_in_the_resistance_on_every_other_k_point_percent": -0.3}}, "range_across_methods_as_percent_of_their_mean": 14.5, "what_it_adds_to_a_via_of_10_by_10_nm_in_r²SCAN_ohm": 16.6}, "adhesion": {"the weakest cut": {"work_of_separation_J_m2": {"r²SCAN": 3.06, "PBEsol": 3.13, "RPBE": 2.12}, "N_atoms_on_each_half": {"lower": 3, "upper": 2}, "outer_layers_of_each_relaxed_half_ending_at_its_face": {"lower": "5 Al + 5 Ru / 5 Al + 5 Ru / 3 N", "upper": "5 Al + 5 Ru / 5 Al + 5 Ru / 2 N"}, "work_functions_of_the_parted_faces_in_r²SCAN_eV": {"lower half": 5.22, "upper half": 5.07}}}, "other_low_forms": [{"r²SCAN_energy_over_the_given_form_J_m2": 0.082, "r²SCAN_specific_resistance_fOhm_m2": 1.78}, {"r²SCAN_energy_over_the_given_form_J_m2": 0.087, "r²SCAN_specific_resistance_fOhm_m2": 2.17}], "with_copper_for_comparison": {"Cu(111) | about 7.5 N atoms per nm² | Cu(111)": {"specific_resistance_fOhm_m2": {"r²SCAN": 1.45, "PBEsol": 1.42, "LAK": 1.49}, "work_of_separation_J_m2": {"r²SCAN": 2.31, "PBEsol": 2.48, "RPBE": 1.54}, "notes": ["On parting, 9 Cu of the leads moved by over 1 Å (up to 2.1), and the work includes whatever that rebuilding gains."]}}, "bonds_and_charges_in_r²SCAN": {"N": {"its_atoms": {"N": {"atoms": 5, "mean_bader_charge_e": -1.77, "mean_hirshfeld_moment_muB": 0.0}}, "their_neighbours": {"N-N": {"shortest_A": 3.06}, "N-Al": {"shortest_A": 1.82, "within_2.3_A": {"for_each_atom": 2.0, "mean_A": 1.84}}, "N-Ru": {"shortest_A": 2.05, "within_2.59_A": {"for_each_atom": 4.0, "mean_A": 2.11}}}, "the_leads'_atoms_within_its_range_of_heights": {"Al": {"atoms": 10, "mean_bader_charge_e": 2.19, "mean_hirshfeld_moment_muB": 0.0}, "Ru": {"atoms": 10, "mean_bader_charge_e": -1.41, "mean_hirshfeld_moment_muB": 0.01}}, "the_leads'_atoms_that_it_touches_beyond_that_range": {"Al": {"atoms": 3, "mean_bader_charge_e": 2.27, "mean_hirshfeld_moment_muB": 0.0}, "Ru": {"atoms": 6, "mean_bader_charge_e": -1.54, "mean_hirshfeld_moment_muB": 0.01}}}, "the leads' deeper relaxed planes": {"lower RuAl": {"Al": {"atoms": 8, "mean_bader_charge_e": 2.11, "mean_hirshfeld_moment_muB": 0.0}, "Ru": {"atoms": 6, "mean_bader_charge_e": -2.31, "mean_hirshfeld_moment_muB": 0.02}}, "upper RuAl": {"Ru": {"atoms": 8, "mean_bader_charge_e": -2.28, "mean_hirshfeld_moment_muB": 0.01}, "Al": {"atoms": 9, "mean_bader_charge_e": 2.11, "mean_hirshfeld_moment_muB": 0.0}}}, "net_bader_charge_e_per_nm2": {"N": -14.1}}, "notes": ["From the bottom up, the repeat's layers of atoms around the N are 5 Al + 5 Ru / 5 Al + 5 Ru / 2 N / 5 Al + 5 Ru / 2 N / 5 Al + 5 Ru / 1 N / 5 Al + 5 Ru / 5 Al + 5 Ru, with 2.1, 1.1, 1.1, 1.1, 1.1, 1.1, 1.1 and 2.1 Å between their mean heights. The plane there that the fewest bonds between the leads' atoms cross has 75% as many as in the lower crystal, counting a bond as fading from 2.66 to 2.97 Å.", "r²SCAN found moments of up to 0.4 μB in the stack, 0.4 μB in the lower half and 0.4 μB in the upper half, counting the slab's far faces. The other methods' single points lost them, so those moments may be an artefact of r²SCAN."], "structure": {"about": "The relaxed slab. Its first 20 atoms and its next 20 are perfect crystal, which the lower and the upper lead continue.", "cell_A": [[7.3069, 0.0, 0.0], [2.4356, 8.6113, 0.0], [0.0, 0.0, 33.0]], "atoms_A": [["Al", 7.307, 2.583, 8.609], ["Al", 2.436, 6.028, 8.609], ["Al", 2.436, 0.861, 8.609], ["Al", 4.871, 4.306, 8.609], ["Al", 7.307, 7.75, 8.609], ["Ru", 4.871, 1.722, 8.609], ["Ru", 7.307, 5.167, 8.609], ["Ru", 0.0, 0.0, 8.609], ["Ru", 2.436, 3.445, 8.609], ["Ru", 4.871, 6.889, 8.609], ["Al", 6.089, 0.861, 6.5], ["Al", 1.218, 4.306, 6.5], ["Al", 3.653, 7.75, 6.5], ["Al", 3.653, 2.583, 6.5], ["Al", 6.089, 6.028, 6.5], ["Ru", 3.653, 0.0, 6.5], ["Ru", 6.089, 3.445, 6.5], ["Ru", 8.525, 6.889, 6.5], ["Ru", 1.218, 1.722, 6.5], ["Ru", 3.653, 5.167, 6.5], ["Ru", 1.375, 1.942, 23.753], ["Ru", 8.682, 7.109, 23.753], ["Ru", 6.246, 3.664, 23.753], ["Ru", 3.811, 0.22, 23.753], ["Ru", 3.811, 5.387, 23.753], ["Al", 6.246, 1.081, 23.753], ["Al", 6.246, 6.248, 23.753], ["Al", 3.811, 2.803, 23.753], ["Al", 3.811, 7.97, 23.753], ["Al", 1.375, 4.526, 23.753], ["Ru", 0.157, 0.22, 25.863], ["Ru", 7.464, 5.387, 25.863], ["Ru", 5.028, 1.942, 25.863], ["Ru", 5.028, 7.109, 25.863], ["Ru", 2.593, 3.664, 25.863], ["Al", 7.464, 7.97, 25.863], ["Al", 5.028, 4.526, 25.863], ["Al", 2.593, 1.081, 25.863], ["Al", 2.593, 6.248, 25.863], ["Al", 7.464, 2.803, 25.863], ["Al", 3.531, 7.592, 15.24], ["Al", 3.723, 2.64, 15.093], ["Al", 6.01, 5.939, 14.903], ["Al", 5.991, 0.805, 14.861], ["Al", 1.37, 4.453, 15.306], ["Ru", 8.497, 6.941, 15.103], ["Ru", 1.293, 1.726, 15.109], ["Ru", 3.709, 5.172, 15.082], ["Ru", 3.626, 0.046, 15.11], ["Ru", 6.144, 3.479, 15.086], ["Al", 2.445, 6.037, 12.934], ["Al", 2.546, 0.996, 12.573], ["Al", 4.85, 4.299, 12.858], ["Al", 7.331, 7.756, 12.823], ["Al", 7.195, 2.452, 12.603], ["Ru", 7.301, 5.154, 12.905], ["Ru", 2.467, 8.588, 12.901], ["Ru", 2.427, 3.461, 12.92], ["Ru", 4.895, 6.907, 12.882], ["Ru", 4.855, 1.737, 12.88], ["Al", 1.213, 4.3, 10.694], ["Al", 3.659, 7.751, 10.692], ["Al", 3.659, 2.611, 10.696], ["Al", 6.09, 6.024, 10.722], ["Al", 6.084, 0.839, 10.71], ["Ru", 6.068, 3.459, 10.693], ["Ru", 8.533, 6.871, 10.766], ["Ru", 1.214, 1.723, 10.672], ["Ru", 3.643, 5.177, 10.774], ["Ru", 6.111, 8.596, 10.68], ["Ru", 4.934, 7.011, 17.317], ["Ru", 2.547, 3.521, 17.303], ["Ru", 0.121, 0.131, 17.299], ["Ru", 7.358, 5.334, 17.307], ["Ru", 5.003, 1.854, 17.269], ["Al", 2.452, 5.973, 17.155], ["Al", 7.492, 2.858, 17.571], ["Al", 7.456, 8.003, 17.568], ["Al", 4.939, 4.403, 17.303], ["Al", 2.585, 1.026, 17.43], ["Ru", 3.787, 5.347, 19.492], ["Ru", 1.368, 1.935, 19.536], ["Ru", 8.691, 7.082, 19.514], ["Ru", 6.186, 3.676, 19.496], ["Ru", 3.83, 0.21, 19.527], ["Al", 1.329, 4.489, 19.48], ["Al", 6.25, 1.118, 19.571], ["Al", 6.249, 6.236, 19.56], ["Al", 3.799, 2.764, 19.474], ["Al", 3.921, 8.11, 19.742], ["Ru", 2.596, 3.68, 21.609], ["Ru", 0.14, 0.231, 21.678], ["Ru", 7.485, 5.396, 21.629], ["Ru", 5.025, 1.95, 21.648], ["Ru", 5.046, 7.096, 21.675], ["Al", 7.451, 2.82, 21.64], ["Al", 7.468, 7.974, 21.655], ["Al", 5.036, 4.526, 21.655], ["Al", 2.602, 1.099, 21.677], ["Al", 2.611, 6.255, 21.682], ["N", 6.803, 1.787, 16.223], ["N", 1.874, 0.039, 13.965], ["N", 6.705, 7.028, 16.215], ["N", 3.17, 7.032, 18.474], ["N", 7.95, 3.461, 13.938]]}, "run_times": ["r²SCAN relaxation of a bulk crystal, in our DFT code (2 atoms): 8 s on 16 vCPUs (AMD EPYC).", "r²SCAN relaxation of the bulk crystals on their common plane lattice, in our DFT code (2 atoms): 15 s on 16 vCPUs (AMD EPYC).", "search for the stack's forms with the learned potentials PET-MAD-XS and PET-MAD, 13 runs (105 atoms): 748 to 2,861 s each on 16 vCPUs (AMD EPYC, Intel Xeon).", "r²SCAN relaxation of the stack, in our DFT code, 13 runs (103 to 105 atoms): 13 to 18 s each on one H200.", "r²SCAN single point of a strained bulk crystal, in our DFT code (2 atoms): 18 s on 16 vCPUs (AMD EPYC).", "r²SCAN single point, in our DFT code, 5 runs (52 to 105 atoms): 27 to 58 s each on one H200.", "search for the weakest cut with the learned potentials PET-MAD-XS and PET-MAD, 2 runs (105 atoms): 162 to 165 s each on 16 vCPUs (AMD EPYC).", "r²SCAN relaxation of one of the parted halves, in our DFT code, 12 runs (42 to 63 atoms): 8 to 15 s each on one H200.", "PBEsol relaxation of a bulk crystal, in our DFT code (2 atoms): 12 s on 16 vCPUs (AMD EPYC).", "PBEsol single point, in our DFT code, 3 runs (52 to 105 atoms): 11 to 16 s each on one H200.", "RPBE relaxation of a bulk crystal, in our DFT code (2 atoms): 10 s on 16 vCPUs (AMD EPYC).", "RPBE single point, in our DFT code, 3 runs (52 to 105 atoms): 11 to 18 s each on one H200.", "r²SCAN transmission in our DFT code, 3 runs (205 atoms): 65 to 66 s each on one H200.", "PBEsol transmission in our DFT code (205 atoms): 58 s on one H200.", "LAK transmission in our DFT code (205 atoms): 75 s on one H200."]}